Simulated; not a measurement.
{"material": "amorphous SiO₂/largely crystalline HfO₂ with an oxide layer of 50% C and 50% Sr", "family": "dipole layers between amorphous silica and largely crystalline hafnia", "design": {"dopant": "C", "codopant": "Sr", "share": 50}, "added_cations_1e14_per_cm2": {"C": 3.63, "Sr": 3.63}, "method": "Learned potentials made this structure. NEP89 quenched the two films, and PET-MAD relaxed them, and then, with every mass set to 25 u, melted the middle of the stack at 5000 K, held it at 3200 K for 4.5 ps, cooled it to 1400 K in 9 ps and then to 100 K, and relaxed it. r²SCAN at 500 eV (PAW, Γ point, dipole correction) then relaxed it for up to 12 steps, towards 0.12 eV/Å. Atoms tagged 0 stayed where the potentials put them, and those tagged 2 moved as one body. The undoped stacks' and crystalline oxides' values were calculated beforehand in the DFT code, with the same PAW files. A threshold shift is the vacuum step of a blank, which is the same stack with a layer of HfO₂, less this stack's. In trials with C alone, no chain of bonds joined the silica to the hafnia in 12 of 16 cells. The shift of such a cell is that of two separate faces with the oxide between them, and not of a bonded gate stack. About half of the carbon was free CO₂.", "check_against_measurements": "This method missed its check: for six elements, differences between mean shifts were 0.32 V off, where 0.25 was allowed and predicting no change gives 0.44. That supports a large change's direction, and not its size. The other quantities are unchecked. No measured shift was compared for C. Measured with Sr alone, in other stacks: the most negative of five caps of unknown dose (Kirsch et al., Applied Physics Letters, 2008), whose shifts were 0.25 to 0.6 V in size (Sivasubramani et al., VLSI Symposium 2007).", "limits": "There is no silicon channel, gate metal or fixed charge, and the layer was put at the interface by hand. The potentials have no explicit long-range electrostatics. PET-MAD's energies favour large dipoles more than r²SCAN's do, so it probably exaggerates differences between layers. The slab's free faces can set its gap. The melt's height is fixed by an assumed volume for each oxide, which the added thickness mostly repeats.", "note": "This is one small glass. Its step scatters from glass to glass by 0.6 to 1.2 V, depending on the layer, so only the mean of many is a prediction. A state's shares are as the DFT code divides it among the atoms, and another division would give other shares.", "zero_of_the_shifts": "The blank only adds HfO₂ to HfO₂, which should shift nothing, yet its vacuum step lies 0.26 ± 0.05 V from that of the stack with no layer, for an unknown cause. So the zero of these shifts is unsure by about that much, and those from the blank were mostly more negative than the measured ones.", "threshold_shift_of_all_cells_V": {"mean": -0.908, "standard_error": 0.102, "cells": 125, "mean_from_the_stack_with_no_layer": -0.639}, "r2SCAN": {"vacuum_step_hafnia_less_silica_eV": 1.101, "slab_gap_eV": 2.974, "highest_filled_state_shares": {"O": 0.95, "Si": 0.0, "Hf": 0.04, "Sr": 0.0, "C": 0.0}, "lowest_empty_state_shares": {"O": 0.69, "Si": 0.22, "Hf": 0.0, "Sr": 0.06, "C": 0.02}, "threshold_shift_V": -2.272, "largest_force_left_eV_per_angstrom": 0.307, "dopants": {"C": {"effective_coordination_number": 2.48, "oxygen_bond_angstrom": 1.221, "share_of_its_oxygens_on_Si": 0.0, "share_of_its_oxygens_on_Hf": 0.4}, "Sr": {"effective_coordination_number": 4.99, "oxygen_bond_angstrom": 2.479, "share_of_its_oxygens_on_Si": 0.26, "share_of_its_oxygens_on_Hf": 0.53}}, "Si_O_Si_bridges": 47, "oxygens_on_one_Si": 2, "O_O_bonds": 0}, "structure_from_the_learned_potentials": {"cell_angstrom": [10.5, 10.5, 30.0], "elements": "O O O O O Si Si O O O O O O O Si O O Si O O O Si Si Si Si O O Si O O O Si O Si O O O O O O O Si O O O Si O Si O O Si Si O O Si O Si O O Si Si O O O Si O Si O O Si O Si Hf Hf Hf Hf Hf O O O O Hf O O Hf O Hf Hf Hf O O O O Hf O Hf O O O O O O O O O O O O O O O Hf Hf O Hf O Hf O O O Hf O Hf O O O O Hf O Hf O Hf Hf Hf O O O O O O O O O Hf O Sr Sr O Sr O Sr O O O C C O O O O C O O C", "tags": "11101111001111100001111010001011000001101101100001000001001011000110000121212121212221212211122211122221221121121221221211112211111121221221221111111111111111111111", "positions_angstrom": [[3.085, 8.34, 13.255], [2.304, 7.809, 10.657], [2.206, 4.668, 10.173], [6.349, 4.383, 5.892], [7.059, 8.896, 9.539], [3.112, 7.375, 11.997], [2.005, 4.585, 11.77], [4.671, 7.21, 11.464], [3.03, 7.819, 6.244], [0.044, 4.913, 8.623], [10.102, 0.255, 10.124], [7.956, 3.622, 12.404], [8.505, 9.662, 11.905], [5.912, 4.968, 11.472], [1.957, 0.619, 11.576], [4.617, 9.996, 6.413], [5.6, 1.878, 5.898], [1.66, 4.864, 8.679], [2.139, 3.711, 7.647], [2.345, 6.0, 12.473], [7.362, 7.314, 11.56], [6.665, 3.518, 11.534], [2.471, 8.943, 9.531], [7.954, 4.515, 6.156], [6.032, 6.486, 10.967], [3.749, 8.804, 8.593], [10.024, 2.492, 7.578], [2.183, 3.877, 6.026], [6.649, 2.862, 10.039], [4.959, 3.397, 7.972], [5.323, 4.707, 14.319], [10.304, 2.807, 11.39], [3.728, 3.622, 5.596], [8.817, 10.15, 6.293], [9.662, 0.844, 5.561], [1.021, 2.878, 5.43], [1.15, 9.013, 8.591], [6.105, 6.234, 16.458], [6.256, 6.455, 9.37], [2.187, 6.271, 8.084], [0.455, 4.132, 12.12], [4.051, 2.379, 11.853], [5.723, 0.973, 8.371], [9.525, 8.3, 9.974], [2.578, 10.346, 10.325], [6.803, 7.678, 8.443], [1.872, 5.429, 5.617], [10.202, 9.527, 9.075], [5.679, 7.827, 7.274], [0.784, 10.246, 12.358], [5.149, 3.364, 6.344], [10.038, 2.383, 5.95], [9.385, 9.998, 7.794], [8.171, 4.303, 7.772], [5.798, 0.552, 6.789], [4.167, 2.248, 10.24], [9.48, 3.697, 8.52], [8.848, 3.365, 5.41], [9.513, 1.643, 12.27], [4.233, 8.568, 7.079], [8.109, 8.528, 10.752], [9.456, 3.136, 10.054], [7.244, 10.468, 6.409], [8.555, 5.945, 5.64], [9.135, 7.288, 6.359], [3.146, 3.602, 12.363], [5.378, 2.362, 9.14], [8.223, 7.359, 7.718], [0.26, 7.228, 6.537], [1.817, 6.752, 6.572], [8.934, 8.699, 5.558], [9.806, 0.141, 11.722], [1.028, 1.339, 24.154], [5.255, 4.805, 20.484], [3.622, 3.09, 23.069], [0.114, 8.358, 20.428], [8.87, 6.589, 23.045], [6.629, 8.244, 18.652], [2.506, 4.838, 22.773], [4.184, 8.768, 18.836], [7.751, 4.84, 22.761], [2.632, 3.057, 19.379], [4.993, 3.094, 24.542], [7.435, 10.084, 24.579], [6.287, 1.338, 24.165], [6.435, 6.545, 20.639], [3.623, 6.591, 23.066], [10.488, 4.805, 20.404], [8.868, 10.089, 23.044], [2.179, 3.087, 24.59], [6.336, 3.168, 20.421], [3.416, 6.828, 17.19], [10.085, 7.497, 14.625], [6.287, 4.839, 24.162], [10.237, 3.089, 24.52], [1.032, 4.837, 24.155], [3.917, 1.381, 19.027], [6.95, 0.461, 15.009], [1.186, 10.1, 20.754], [5.032, 1.346, 22.583], [5.033, 8.34, 22.582], [7.436, 6.59, 24.576], [2.178, 6.59, 24.582], [3.906, 10.066, 20.956], [7.752, 8.339, 22.758], [10.279, 1.343, 22.564], [9.213, 3.093, 20.865], [9.297, 1.076, 18.868], [10.28, 8.343, 22.566], [3.867, 3.114, 20.991], [1.473, 1.355, 18.904], [6.289, 8.337, 24.16], [8.011, 6.702, 19.324], [7.435, 3.09, 24.578], [1.031, 8.34, 24.153], [9.197, 5.156, 18.866], [3.62, 10.092, 23.065], [4.991, 10.092, 24.537], [3.309, 1.025, 12.464], [2.177, 10.09, 24.586], [2.632, 10.183, 19.362], [3.854, 6.678, 20.767], [7.944, 10.108, 19.123], [3.946, 4.709, 18.986], [10.238, 6.59, 24.52], [4.992, 6.591, 24.542], [6.609, 8.917, 15.795], [5.339, 8.367, 20.481], [8.525, 5.845, 14.17], [5.405, 1.331, 20.382], [1.458, 4.754, 18.816], [2.613, 6.435, 19.093], [8.869, 3.09, 23.046], [10.478, 1.356, 20.433], [2.504, 1.342, 22.77], [10.28, 4.838, 22.568], [8.036, 10.28, 16.843], [2.507, 8.343, 22.772], [5.03, 4.844, 22.582], [9.146, 10.059, 20.901], [10.236, 10.095, 24.519], [7.751, 1.339, 22.767], [9.14, 6.642, 20.973], [5.036, 8.065, 17.157], [1.25, 2.01, 11.1], [7.954, 3.039, 18.658], [7.319, 2.805, 14.507], [9.21, 8.31, 18.937], [5.02, 9.642, 13.925], [5.576, 2.523, 12.432], [2.114, 7.951, 15.546], [1.189, 3.101, 20.744], [6.963, 4.172, 16.509], [1.121, 6.565, 20.568], [6.52, 5.213, 17.095], [5.53, 5.843, 14.215], [6.595, 1.058, 18.785], [6.495, 9.991, 20.69], [5.682, 6.967, 13.973], [1.613, 8.397, 18.844], [7.217, 10.06, 15.923], [3.987, 9.222, 15.968], [6.566, 5.278, 18.398], [9.293, 6.672, 14.395]]}, "structure_after_r2SCAN": {"cell_angstrom": [10.5, 10.5, 30.0], "elements": "O O O O O Si Si O O O O O O O Si O O Si O O O Si Si Si Si O O Si O O O Si O Si O O O O O O O Si O O O Si O Si O O Si Si O O Si O Si O O Si Si O O O Si O Si O O Si O Si Hf Hf Hf Hf Hf O O O O Hf O O Hf O Hf Hf Hf O O O O Hf O Hf O O O O O O O O O O O O O O O Hf Hf O Hf O Hf O O O Hf O Hf O O O O Hf O Hf O Hf Hf Hf O O O O O O O O O Hf O Sr Sr O Sr O Sr O O O C C O O O O C O O C", "tags": "11101111001111100001111010001011000001101101100001000001001011000110000121212121212221212211122211122221221121121221221211112211111121221221221111111111111111111111", "positions_angstrom": [[3.267, 8.448, 13.25], [2.347, 7.885, 10.694], [2.224, 4.688, 10.159], [6.349, 4.383, 5.892], [7.072, 8.9, 9.526], [3.169, 7.446, 12.039], [2.044, 4.636, 11.767], [4.726, 7.269, 11.455], [3.03, 7.819, 6.244], [0.044, 4.913, 8.623], [10.081, 0.258, 10.106], [8.042, 3.659, 12.284], [8.512, 9.68, 11.863], [5.924, 4.976, 11.481], [1.967, 0.667, 11.553], [4.617, 9.996, 6.413], [5.6, 1.878, 5.898], [1.66, 4.864, 8.679], [2.139, 3.711, 7.647], [2.396, 6.055, 12.447], [7.357, 7.35, 11.569], [6.693, 3.534, 11.513], [2.475, 8.987, 9.542], [7.954, 4.515, 6.156], [6.05, 6.487, 10.98], [3.749, 8.804, 8.593], [10.024, 2.492, 7.578], [2.183, 3.877, 6.026], [6.668, 2.894, 10.0], [4.959, 3.397, 7.972], [5.343, 4.251, 14.665], [10.298, 2.858, 11.401], [3.728, 3.622, 5.596], [8.817, 10.15, 6.293], [9.662, 0.844, 5.561], [1.021, 2.878, 5.43], [1.15, 9.013, 8.591], [6.993, 6.035, 16.061], [6.289, 6.452, 9.376], [2.187, 6.271, 8.084], [0.493, 4.172, 12.101], [4.085, 2.401, 11.855], [5.723, 0.973, 8.371], [9.534, 8.284, 9.955], [2.562, 10.422, 10.262], [6.803, 7.678, 8.443], [1.872, 5.429, 5.617], [10.202, 9.527, 9.075], [5.679, 7.827, 7.274], [0.802, 10.266, 12.312], [5.149, 3.364, 6.344], [10.038, 2.383, 5.95], [9.385, 9.998, 7.794], [8.171, 4.303, 7.772], [5.798, 0.552, 6.789], [4.185, 2.267, 10.232], [9.48, 3.697, 8.52], [8.848, 3.365, 5.41], [9.529, 1.66, 12.278], [4.233, 8.568, 7.079], [8.131, 8.529, 10.742], [9.468, 3.132, 10.037], [7.244, 10.468, 6.409], [8.555, 5.945, 5.64], [9.135, 7.288, 6.359], [3.201, 3.656, 12.334], [5.388, 2.371, 9.146], [8.223, 7.359, 7.718], [0.26, 7.228, 6.537], [1.817, 6.752, 6.572], [8.934, 8.699, 5.558], [9.821, 0.16, 11.715], [2.254, 1.306, 23.688], [6.474, 4.764, 20.043], [4.849, 3.056, 22.603], [1.263, 8.357, 19.95], [10.097, 6.556, 22.58], [7.727, 8.175, 18.163], [3.732, 4.804, 22.308], [5.222, 8.492, 18.504], [8.977, 4.807, 22.295], [3.819, 3.018, 18.934], [6.22, 3.06, 24.076], [8.662, 10.05, 24.113], [7.514, 1.304, 23.699], [7.656, 6.514, 20.212], [4.85, 6.558, 22.6], [11.682, 4.775, 19.936], [10.095, 10.056, 22.579], [3.406, 3.053, 24.124], [7.548, 3.123, 19.957], [4.399, 6.741, 16.748], [10.845, 7.392, 14.887], [7.514, 4.806, 23.696], [11.464, 3.055, 24.055], [2.258, 4.803, 23.69], [5.101, 1.331, 18.549], [7.638, 0.13, 14.442], [2.394, 10.068, 20.31], [6.259, 1.312, 22.118], [6.259, 8.306, 22.116], [8.663, 6.556, 24.111], [3.404, 6.556, 24.117], [5.138, 10.048, 20.476], [8.978, 8.305, 22.292], [11.506, 1.309, 22.098], [10.425, 3.056, 20.357], [10.475, 0.995, 18.342], [11.507, 8.31, 22.1], [5.09, 3.063, 20.51], [2.65, 1.314, 18.441], [7.516, 8.303, 23.695], [9.186, 6.664, 18.855], [8.662, 3.057, 24.113], [2.258, 8.307, 23.688], [10.388, 5.141, 18.375], [4.847, 10.059, 22.599], [6.218, 10.059, 24.071], [3.303, 1.076, 12.42], [3.403, 10.056, 24.12], [3.82, 10.149, 18.931], [5.081, 6.587, 20.374], [9.084, 10.067, 18.614], [5.135, 4.695, 18.54], [11.465, 6.557, 24.054], [6.218, 6.557, 24.076], [7.559, 8.579, 15.255], [6.546, 8.304, 20.055], [9.377, 5.722, 14.221], [6.592, 1.299, 19.912], [2.641, 4.713, 18.392], [3.831, 6.386, 18.711], [10.095, 3.056, 22.58], [11.654, 1.315, 19.949], [3.731, 1.308, 22.305], [11.506, 4.804, 22.102], [8.913, 10.115, 16.201], [3.733, 8.309, 22.307], [6.257, 4.81, 22.117], [10.342, 10.026, 20.401], [11.462, 10.062, 24.053], [8.978, 1.305, 22.302], [10.348, 6.62, 20.482], [6.056, 7.921, 16.759], [1.224, 2.041, 11.082], [9.161, 2.998, 18.212], [7.772, 2.516, 14.347], [10.348, 8.28, 18.432], [5.695, 9.193, 13.57], [5.628, 2.529, 12.38], [2.769, 8.26, 15.816], [2.39, 3.056, 20.29], [7.832, 3.979, 16.186], [2.317, 6.582, 20.081], [7.493, 5.08, 16.728], [5.373, 5.375, 14.399], [7.762, 1.035, 18.276], [7.699, 9.95, 20.188], [5.353, 6.474, 14.025], [2.678, 8.458, 18.298], [8.068, 9.787, 15.338], [4.971, 9.211, 15.753], [7.73, 5.246, 18.003], [10.102, 6.554, 14.56]]}, "run_times": ["melt and quench of 2 cells with the learned potential PET-MAD, 64 runs (164 atoms): 3,120 to 6,365 s each on 4 vCPUs (AMD EPYC, Intel Xeon).", "r²SCAN relaxation, 126 runs (164 atoms): 110 to 1,113 s each on 16 vCPUs (AMD EPYC, Intel Xeon).", "HSE06 single point, 4 runs (164 atoms): 417 to 576 s each on 16 vCPUs (AMD EPYC)."]}